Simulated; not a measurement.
{"formula": "ZnGa4Al", "space_group": "C2/c", "property": "electric field gradients and quadrupole couplings", "method": {"name": "r²SCAN", "program": "dft", "known_error": "In our tests on 74 crystals, 83 quadrupole couplings of various elements lay typically 10% from the measured ones, and within 25% four times in five, though small ones can be far off."}, "notes": ["The gradients are for atoms at rest. Vzz is the tensor's principal value of largest size. A coupling is the size of eQVzz/h, for the isotope's tabulated quadrupole moment Q (Stone, IAEA, INDC(NDS)-0833, 2021). A site's number counts its element's sites in the structure's order."], "caution": "Some of these results are doubtful; see the notes after them.", "structure": {"cell": {"a": 7.781, "b": 14.654, "c": 4.116, "beta": 116.37}, "sites": [["Zn", "4e", 0, 0.0589, 0.25], ["Ga", "8f", 0.1358, 0.2121, 0.6344], ["Ga", "8f", 0.2082, 0.4333, 0.9306], ["Al", "4e", 0, 0.3667, 0.25]], "relaxed_in": "r²SCAN", "starting_structure": "a calculated one from the Alexandria database"}, "values": {"sites": {"Zn": {"Vzz_1e21_V_per_m2": 3.37, "asymmetry": 0.41, "isotope": "67Zn", "quadrupole_coupling_size_MHz": 9.96, "highest_NQR_line_MHz": 2.89}, "Ga1": {"Vzz_1e21_V_per_m2": -3.62, "asymmetry": 1.0, "isotope": "69Ga", "quadrupole_coupling_size_MHz": 15.0, "highest_NQR_line_MHz": 8.63}, "Ga2": {"Vzz_1e21_V_per_m2": -5.17, "asymmetry": 0.83, "isotope": "69Ga", "quadrupole_coupling_size_MHz": 21.4, "highest_NQR_line_MHz": 11.8}, "Al": {"Vzz_1e21_V_per_m2": -0.86, "asymmetry": 0.49, "Vzz_axis": "at 57° to its shortest bond (to Ga)", "isotope": "27Al", "quadrupole_coupling_size_MHz": 3.05, "highest_NQR_line_MHz": 0.876}}}, "ground_state": {"method": "r²SCAN", "program": "dft", "energy_above_hull_meV_per_atom": 120, "magnetic_order": "none"}, "notes_on_the_results": {"notes": ["By Löwdin's projections, Al's p orbital along the axis of Vzz holds 0.65 electrons, and the two across it 0.61 each on average. These counts move charge from anions to cations, so they compare only between sites with like neighbours, and to about 0.03 electron. In our tests an imbalance of under 0.2 electron followed the gradient poorly.", "At Zn, Ga1 and Ga2, a coarser mesh of k-points may change the gradient by up to a quarter, or by 0.04 × 10²¹ V/m² where it is small.", "Where the asymmetry is near 1, Vzz's sign and axis say little.", "The remaining notes are on the crystal's structure and ground state.", "The crystal's relaxation moved far from the starting structure."]}, "run_times": {"this_property": ["r²SCAN single point with electric field gradients, 2 runs (12 atoms): 18 s (468 k-points) and 40 s (1,024 k-points) on 16 vCPUs (Intel Xeon).", "r²SCAN single point (12 atoms, 420 k-points): 18 s on 16 vCPUs (Intel Xeon).", "Together these used 20 vCPU-minutes."]}}